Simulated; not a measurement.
{"formula": "Mg2MnNbN4", "space_group": "P2/m", "property": "Bader charges", "method": {"name": "r²SCAN, with Bader's analysis of the density", "program": "our DFT code", "known_error": "In our tests on over 100 crystals, our DFT code's and VASP's mean charges of an element differed by 0.01 e in the median, and by about 0.3 e at most, in perchlorates, where our DFT code's match a calculation with all the electrons."}, "notes": ["A Bader charge is not an oxidation state: in a salt it's usually smaller, and in an alloy it also counts how the atoms share the space.", "Our own script averages the atoms' charges, and gives any maximum of the density on a bond between two like atoms of a non-metal or metalloid to those atoms.", "Electrons between the atoms, as in an electride, count as an atom's unless the density has a maximum there.", "The remaining notes are on the crystal's structure and ground state.", "r²SCAN can give a metal moments that are too large, or that the real one lacks, and can choose the wrong order."], "caution": "The crystal's structure or ground state is in some doubt; see the notes after the results.", "structure": {"cell": {"a": 5.2, "b": 3.087, "c": 5.283, "beta": 107.89}, "sites": [["Mg", "1a", 0, 0, 0], ["Mg", "1e", 0.5, 0.5, 0], ["Mn", "1f", 0, 0.5, 0.5], ["Nb", "1g", 0.5, 0, 0.5], ["N", "2m", 0.2506, 0, 0.7383], ["N", "2n", 0.2495, 0.5, 0.2703]], "relaxed_in": "r²SCAN", "starting_structure": "a calculated one from the Alexandria database"}, "values": {"mean_charges_e": {"Mg": 1.72, "Mn": 1.56, "Nb": 2.38, "N": -1.85}, "mean_basin_volumes_Å3": {"Mg": 4.6, "Mn": 8.0, "Nb": 9.6, "N": 13.5}}, "ground_state": {"method": "r²SCAN", "program": "our DFT code", "energy_above_hull_meV_per_atom": 69, "magnetic_order": "ferromagnetic", "kind_of_order_is_decided_in_this_method": false}, "notes_on_the_results": {"notes": ["The remaining notes are on the crystal's structure and ground state.", "The magnetic order is undecided, since the lowest states are too close to rank with confidence.", "Without a U, r²SCAN may turn an insulating nitride with moments into a metal: in our tests HSE06 opened a gap of over 0.3 eV in 12 of 40 such metals."]}, "run_times": {"this_property": ["Our DFT code, r²SCAN single point with Bader charges (8 atoms, 1,024 k-points, spin-polarised): 30 s on 16 vCPUs (AMD EPYC)."]}}